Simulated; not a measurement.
{"material": "Fm-3m TaC(100) on P6₃/mcm Hf₅Al₃N(10-10)", "family": "joints between two conductors", "design": {"substrate": "Hf5Al3N", "film": "TaC", "fit": 1}, "method": "One abrupt interface between two stoichiometric slabs in vacuum, at 0 K, with the film strained to the substrate. Indices are on the axes of each space group's standard setting. Each crystal was relaxed beforehand in r²SCAN+rVV10 in VASP. The learned potential PET-MAD ranked its faces and endings, and with D3 chose the arrangement, and but for magnetic metals and some other magnets set the film's thinning and inner displacements and each slab's far face, which DFT holds as they are. r²SCAN+rVV10 in our DFT code (PAW, 480 eV, dipole correction) relaxed up to 6 Å on each side of the interface, and the same atoms of each slab alone, for up to three pairs of endings. The values are those of the pair with the highest work of separation less the cost of its two cuts, which is the potential's less what the bare slabs gain in DFT.", "check_against_measurements": {"summary": "The works were compared with published values for 30 pairs. The 6 pairs of solid elements, whose values rest on estimated surface energies, were 0.27 J/m² off (root mean square), but the 24 of a metal on a carbide, nitride or boride, mostly measured as liquid drops and then raised by 28% (the median by which the solid metals' calculated surface energies exceed their liquids' measured surface tensions), were 1.3 J/m² too high on average, and their differences hardly beat predicting none (1.15 against 1.26 J/m²). The work functions of 41 faces, nearly all of elements, were 0.31 eV off, and 0.11 eV too low on average. Works between other compounds, and the distance, are unchecked. About a fifth of the library was added after this comparison: most of its magnets, ordered alloys and semimetals, every crystal of over 24 atoms, and those with Pr, Nd or a noble gas.", "properties": {"work of separation": {"bar": "missed, with an error in a change of 1.18 J/m², against a bar of 0.45 and 1.44 for predicting no change", "least_change_taken_as_resolved": "1.45 J/m²"}, "contact potential": {"bar": "missed, with an error in a change of 0.41 eV, against a bar of 0.30 and 0.82 for predicting no change", "least_change_taken_as_resolved": "0.45 eV"}}}, "warnings": ["Nothing tests how far the two crystals would react in time, or whether this interface could be grown. Other faces, endings or oxygen contents can give very different values."], "substrate": {"formula": "Hf5Al3N", "space_group": "P6_3/mcm", "lattice_lengths_A": [8.031, 8.031, 5.629], "face": "(10-10)", "cells_in_the_ending": 1, "outer_planes_before_relaxing": "Al₂, Hf₂ at 0.5 Å, Hf₂ at 1.2 Å, Hf₂Al₂N₂ at 2.8 Å", "on_the_relaxed_bare_face": "each element's outermost atom lies at a depth of 0.0 Å for Al, 0.6 Å for Hf and 2.9 Å for N", "bare_work_function_eV": 4.71}, "film": {"formula": "TaC", "space_group": "Fm-3m", "lattice_lengths_A": [4.455, 4.455, 4.455], "face": "(100)", "cells_in_the_ending": 1, "outer_planes_before_relaxing": "TaC, TaC at 2.2 Å", "on_the_relaxed_bare_face": "each element's outermost atom lies at a depth of 0.0 Å for C and 0.2 Å for Ta", "note": "The lattice lengths are the unstrained crystal's, and the bare levels the strained film's.", "bare_work_function_eV": 3.71}, "fit": "9 cells of TaC(100) on 2 of Hf₅Al₃N(10-10), with [02-1] along [1-213], in 90.4 Å² and 180 atoms; the film is strained by +3.8% and −2.5% in the plane and +0.0% along its normal", "values": {"work_of_separation_J_per_m2": 2.63, "shortest_distance_across_A": 2.05, "contact_potential_eV": -1.0}, "standard_errors": {}, "definitions": {"work_of_separation_J_per_m2": "The energy to part the interface into two relaxed slabs, with the film still strained.", "shortest_distance_across_A": "The shortest distance between an atom of the substrate and one of the film.", "contact_potential_eV": "The film's work function less the substrate's, on the bare faces that join."}, "search": ["the learned potential PET-MAD, with D3's dispersion, relaxed 32 placings, and has a work of separation of 2.90 J/m² for this one", "Hf₅Al₃N ends, before relaxing and in one cell of its face, in Al₂, Hf₂ at 0.5 Å, Hf₂ at 1.2 Å, Hf₂Al₂N₂ at 2.8 Å", "TaC ends, before relaxing and in one cell of its face, in TaC, TaC at 2.2 Å"], "other_endings": [], "bonding": "shortest distance across 2.05 Å (C–Al, the film's atom first); contacts within 1.17 times their covalent radii and 0.7 Å of both atoms' shortest: C–Al 4.4 per nm² at 2.05–2.14 Å, C–Hf 5.5 per nm² at 2.27–2.83 Å, Ta–Al 3.3 per nm² at 2.62–2.79 Å, Ta–Hf 8.8 per nm² at 2.83–3.70 Å", "structure": {"cell_A": [[5.629, 8.031, 0.0], [-5.629, 8.031, 0.0], [0.0, 0.0, 40.32]], "symbols": "Al Al Hf Hf Hf Hf Hf Hf Al Al N N Hf Hf Hf Hf Al Al Al Al Hf Hf Hf Hf Hf Hf Al Al N N Hf Hf Hf Hf Al Al Al Al Hf Hf Hf Hf Hf Hf Al Al N N Hf Hf Hf Hf Al Al Al Al Hf Hf Hf Hf Hf Hf Al Al N N Hf Hf Hf Hf Al Al Ta C Ta C Ta C Ta C Ta C Ta C Ta C Ta C Ta C Ta C Ta C Ta C Ta C Ta C Ta C Ta C Ta C Ta C Ta C Ta C Ta C Ta C Ta C Ta C Ta C Ta C Ta C Ta C Ta C Ta C Ta C Ta C Ta C Ta C Ta C Ta C Ta C Ta C Ta C Ta C Ta C Ta C Ta C Ta C Ta C Ta C Ta C Ta C Ta C Ta C Ta C Ta C Ta C Ta C", "substrate_atoms": 72, "positions_from_the_learned_potential_A": [[-1.4, 13.6, 7.25], [1.41, 2.46, 7.25], [0.0, 8.03, 7.83], [2.82, 8.03, 7.83], [1.41, 4.93, 8.64], [-1.41, 11.13, 8.64], [-1.4, 13.86, 10.14], [1.41, 2.2, 10.14], [-1.41, 8.8, 10.16], [1.41, 7.26, 10.16], [0.0, 4.01, 10.18], [-2.81, 12.05, 10.18], [-1.4, 11.14, 11.75], [1.41, 4.92, 11.75], [0.0, 0.0, 12.48], [-2.81, 8.03, 12.48], [1.41, 2.39, 12.97], [-1.41, 13.67, 12.97], [-1.41, 9.65, 14.31], [1.41, 6.41, 14.31], [0.0, 4.02, 14.8], [-2.81, 12.05, 14.8], [-4.21, 8.98, 15.5], [4.22, 7.08, 15.48], [-1.42, 9.79, 17.15], [1.39, 6.21, 17.14], [-1.32, 12.73, 17.22], [1.53, 3.3, 17.24], [5.59, 8.03, 16.96], [-2.85, 7.96, 17.1], [4.14, 7.19, 18.5], [-4.41, 8.9, 18.5], [0.11, 4.21, 19.53], [3.02, 4.41, 19.75], [1.43, 6.74, 19.91], [-2.19, 9.34, 20.03], [-1.4, 5.57, 7.25], [1.41, 10.49, 7.25], [-5.63, 8.03, 7.83], [-2.81, 8.03, 7.83], [1.41, 12.96, 8.64], [-1.41, 3.1, 8.64], [-1.4, 5.83, 10.14], [1.41, 10.23, 10.14], [4.22, 8.8, 10.16], [-4.22, 7.26, 10.16], [0.0, 12.04, 10.18], [-2.81, 4.01, 10.18], [-1.4, 3.11, 11.75], [1.41, 12.95, 11.75], [-0.0, 8.03, 12.48], [2.81, 8.03, 12.48], [1.41, 10.43, 12.97], [-1.41, 5.64, 12.97], [4.22, 9.65, 14.31], [-4.22, 6.41, 14.31], [0.0, 12.05, 14.8], [2.81, 12.05, 14.8], [1.4, 8.96, 15.49], [-1.42, 7.1, 15.54], [4.24, 9.91, 17.07], [-4.23, 6.2, 17.1], [-1.46, 4.77, 17.19], [1.39, 11.33, 17.16], [-0.02, 8.02, 17.1], [2.8, 8.07, 16.99], [-1.37, 7.09, 18.69], [1.5, 9.01, 18.53], [-0.08, 11.16, 19.66], [2.71, 12.15, 19.66], [0.91, 14.43, 19.9], [4.27, 9.7, 19.88], [1.86, 7.71, 32.86], [2.18, 9.94, 33.07], [-0.33, 8.16, 30.73], [1.86, 7.71, 30.8], [1.86, 7.71, 28.56], [1.55, 5.48, 28.56], [-0.33, 8.16, 26.33], [1.86, 7.72, 26.33], [1.85, 7.72, 24.11], [-0.33, 8.15, 24.06], [-0.31, 8.16, 21.88], [1.84, 7.67, 21.79], [4.36, 9.5, 32.86], [-0.95, 3.69, 33.07], [2.17, 9.94, 30.73], [4.36, 9.49, 30.8], [4.36, 9.49, 28.56], [4.05, 7.26, 28.56], [2.18, 9.94, 26.34], [4.36, 9.49, 26.34], [4.36, 9.44, 24.12], [2.18, 9.94, 24.08], [2.13, 9.93, 21.91], [4.35, 9.45, 21.9], [1.24, 3.25, 32.86], [1.55, 5.48, 33.07], [-0.96, 3.69, 30.73], [1.23, 3.25, 30.8], [1.23, 3.25, 28.56], [-4.71, 9.05, 28.56], [-0.97, 3.69, 26.36], [1.23, 3.24, 26.34], [1.21, 3.23, 24.14], [-0.97, 3.68, 24.17], [-1.0, 3.63, 22.07], [1.25, 3.3, 21.67], [-1.89, 13.07, 32.86], [4.05, 7.26, 33.07], [1.55, 5.48, 30.73], [-1.89, 13.06, 30.8], [-1.89, 13.06, 28.56], [-2.21, 10.83, 28.56], [1.55, 5.49, 26.37], [-1.89, 13.07, 26.36], [-1.9, 13.09, 24.14], [1.54, 5.48, 24.22], [1.5, 5.43, 22.14], [-1.94, 13.05, 21.91], [0.61, 14.85, 32.86], [-4.7, 9.05, 33.07], [4.05, 7.26, 30.73], [0.61, 14.85, 30.8], [0.61, 14.85, 28.56], [0.3, 12.62, 28.56], [4.05, 7.27, 26.35], [0.6, 14.85, 26.33], [0.6, 14.9, 24.1], [4.04, 7.26, 24.04], [4.02, 7.22, 21.84], [0.64, 14.87, 21.86], [-2.52, 8.61, 32.86], [-2.2, 10.83, 33.07], [-4.71, 9.05, 30.73], [-2.52, 8.6, 30.8], [-2.52, 8.6, 28.56], [-2.83, 6.37, 28.56], [-4.71, 9.03, 26.34], [-2.52, 8.6, 26.35], [-2.52, 8.59, 24.14], [-4.71, 9.06, 24.04], [-4.68, 9.09, 21.84], [-2.5, 8.65, 21.93], [-0.01, 10.39, 32.86], [0.3, 12.62, 33.07], [-2.21, 10.83, 30.73], [-0.02, 10.39, 30.8], [-0.02, 10.39, 28.56], [-0.33, 8.16, 28.56], [-2.2, 10.83, 26.37], [-0.01, 10.39, 26.34], [0.01, 10.37, 24.1], [-2.2, 10.83, 24.23], [-2.18, 10.86, 22.17], [-0.03, 10.43, 21.86], [2.49, 12.17, 32.86], [-2.83, 6.37, 33.07], [0.3, 12.62, 30.73], [2.48, 12.17, 30.8], [2.48, 12.17, 28.56], [2.17, 9.94, 28.56], [0.3, 12.62, 26.35], [2.48, 12.17, 26.34], [2.49, 12.18, 24.1], [0.3, 12.63, 24.14], [0.3, 12.68, 22.04], [2.5, 12.19, 21.88], [-0.64, 5.93, 32.86], [-0.33, 8.16, 33.07], [-2.83, 6.37, 30.73], [-0.64, 5.93, 30.8], [-0.64, 5.93, 28.56], [-0.96, 3.69, 28.56], [-2.84, 6.37, 26.34], [-0.65, 5.93, 26.33], [-0.64, 5.93, 24.12], [-2.83, 6.37, 24.1], [-2.75, 6.4, 21.98], [-0.62, 5.88, 21.63]], "relaxed_positions_A": [[-1.4, 13.6, 7.25], [1.41, 2.46, 7.25], [0.0, 8.03, 7.83], [2.82, 8.03, 7.83], [1.41, 4.93, 8.64], [-1.41, 11.13, 8.64], [-1.4, 13.86, 10.14], [1.41, 2.2, 10.14], [-1.41, 8.8, 10.16], [1.41, 7.26, 10.16], [0.0, 4.01, 10.18], [-2.81, 12.05, 10.18], [-1.4, 11.14, 11.75], [1.41, 4.92, 11.75], [0.0, 0.0, 12.48], [-2.81, 8.03, 12.48], [1.41, 2.39, 12.97], [-1.41, 13.67, 12.97], [-1.41, 9.65, 14.31], [1.41, 6.41, 14.31], [0.0, 4.02, 14.8], [-2.81, 12.05, 14.8], [-4.22, 8.97, 15.49], [4.21, 7.1, 15.48], [-1.43, 9.79, 17.16], [1.36, 6.22, 17.16], [-1.31, 12.71, 17.21], [1.55, 3.3, 17.25], [5.6, 8.04, 16.97], [-2.84, 7.94, 17.11], [4.12, 7.2, 18.47], [-4.4, 8.84, 18.5], [0.17, 4.19, 19.57], [3.13, 4.49, 19.81], [1.52, 6.78, 19.96], [-2.16, 9.4, 20.0], [-1.4, 5.57, 7.25], [1.41, 10.49, 7.25], [-5.63, 8.03, 7.83], [-2.81, 8.03, 7.83], [1.41, 12.96, 8.64], [-1.41, 3.1, 8.64], [-1.4, 5.83, 10.14], [1.41, 10.23, 10.14], [4.22, 8.8, 10.16], [-4.22, 7.26, 10.16], [0.0, 12.04, 10.18], [-2.81, 4.01, 10.18], [-1.4, 3.11, 11.75], [1.41, 12.95, 11.75], [0.0, 8.03, 12.48], [2.81, 8.03, 12.48], [1.41, 10.43, 12.97], [-1.41, 5.64, 12.97], [4.22, 9.65, 14.31], [-4.22, 6.41, 14.31], [0.0, 12.05, 14.8], [2.81, 12.05, 14.8], [1.39, 8.96, 15.48], [-1.42, 7.1, 15.54], [4.24, 9.92, 17.08], [-4.22, 6.19, 17.09], [-1.46, 4.75, 17.22], [1.4, 11.37, 17.18], [-0.02, 8.04, 17.13], [2.8, 8.08, 16.99], [-1.37, 7.08, 18.69], [1.5, 9.03, 18.51], [-0.02, 11.17, 19.72], [2.73, 12.17, 19.69], [0.76, 14.27, 19.9], [4.28, 9.69, 19.94], [1.82, 7.7, 32.94], [2.13, 9.92, 33.15], [-0.38, 8.14, 30.81], [1.81, 7.69, 30.89], [1.81, 7.69, 28.64], [1.5, 5.46, 28.64], [-0.38, 8.15, 26.4], [1.81, 7.69, 26.43], [1.8, 7.68, 24.2], [-0.38, 8.14, 24.17], [-0.35, 8.16, 22.02], [1.79, 7.67, 21.88], [4.32, 9.48, 32.94], [-1.0, 3.68, 33.15], [2.12, 9.92, 30.81], [4.31, 9.48, 30.89], [4.31, 9.48, 28.64], [4.0, 7.25, 28.64], [2.13, 9.92, 26.4], [4.31, 9.48, 26.43], [4.31, 9.44, 24.2], [2.12, 9.92, 24.18], [2.11, 9.91, 22.05], [4.31, 9.43, 21.97], [1.19, 3.23, 32.94], [1.5, 5.46, 33.15], [-1.0, 3.68, 30.81], [1.18, 3.23, 30.89], [1.19, 3.23, 28.64], [-4.76, 9.03, 28.64], [-1.02, 3.67, 26.41], [1.18, 3.23, 26.44], [1.18, 3.23, 24.22], [-1.02, 3.67, 24.25], [-1.01, 3.6, 22.14], [1.18, 3.27, 21.8], [-1.94, 13.05, 32.94], [4.0, 7.25, 33.15], [1.5, 5.46, 30.81], [-1.94, 13.05, 30.89], [-1.94, 13.05, 28.64], [-2.25, 10.82, 28.64], [1.49, 5.47, 26.43], [-1.94, 13.05, 26.45], [-1.94, 13.06, 24.22], [1.5, 5.46, 24.28], [1.42, 5.41, 22.19], [-1.99, 13.03, 21.99], [0.56, 14.83, 32.94], [-4.75, 9.03, 33.15], [4.0, 7.25, 30.81], [0.56, 14.83, 30.89], [0.56, 14.83, 28.64], [0.25, 12.6, 28.64], [4.01, 7.25, 26.41], [0.56, 14.83, 26.43], [0.57, 14.86, 24.19], [3.99, 7.24, 24.15], [3.95, 7.21, 21.99], [0.57, 14.83, 21.91], [-2.56, 8.59, 32.94], [-2.25, 10.82, 33.15], [-4.76, 9.03, 30.81], [-2.57, 8.59, 30.89], [-2.57, 8.59, 28.64], [-2.88, 6.35, 28.64], [-4.76, 9.02, 26.39], [-2.56, 8.58, 26.43], [-2.56, 8.58, 24.19], [-4.75, 9.04, 24.16], [-4.75, 9.08, 22.04], [-2.55, 8.63, 21.91], [-0.06, 10.37, 32.94], [0.25, 12.6, 33.15], [-2.25, 10.82, 30.81], [-0.07, 10.37, 30.89], [-0.06, 10.37, 28.64], [-0.38, 8.14, 28.64], [-2.25, 10.81, 26.42], [-0.06, 10.37, 26.44], [-0.06, 10.37, 24.19], [-2.25, 10.82, 24.28], [-2.24, 10.83, 22.2], [-0.06, 10.42, 21.92], [2.44, 12.16, 32.94], [-2.88, 6.35, 33.15], [0.25, 12.6, 30.81], [2.44, 12.15, 30.89], [2.44, 12.15, 28.64], [2.12, 9.92, 28.64], [0.26, 12.6, 26.43], [2.44, 12.16, 26.43], [2.44, 12.17, 24.18], [0.25, 12.61, 24.24], [0.26, 12.65, 22.12], [2.47, 12.17, 21.94], [-0.69, 5.91, 32.94], [-0.37, 8.14, 33.15], [-2.88, 6.35, 30.81], [-0.69, 5.91, 30.89], [-0.69, 5.91, 28.64], [-1.0, 3.68, 28.64], [-2.88, 6.36, 26.4], [-0.7, 5.91, 26.42], [-0.69, 5.91, 24.2], [-2.88, 6.36, 24.17], [-2.83, 6.4, 22.04], [-0.7, 5.87, 21.67]], "largest_force_eV_per_A": 0.062}, "run_times": ["structure search with the learned potential PET-MAD and D3 (180 atoms): 188 s on 16 vCPUs (Intel Xeon).", "r²SCAN+rVV10 relaxation of a slab in our DFT code, 3 runs (72 to 180 atoms): 94 to 738 s each on 16 vCPUs (AMD EPYC).", "r²SCAN+rVV10 single point of a slab in our DFT code (180 atoms): 297 s on 60 vCPUs (Intel Xeon).", "r²SCAN+rVV10 single point of a slab in our DFT code, 2 runs (72 to 108 atoms): 90 to 120 s each on 16 vCPUs (AMD EPYC, Intel Xeon)."]}